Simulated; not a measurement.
{"formula": "RbCuBr3", "space_group": "I4/mmm", "property": "band gap", "method": {"name": "HSE06, without phonons or spin–orbit coupling, but for the values that name the coupling", "program": "dft", "known_error": "In our tests on 80 compounds of Cu or Ag, HSE06 missed the measured gap by 0.35 eV on average, and was usually too narrow."}, "notes": ["HSE06's band edges were sought on its k-mesh, at points where the ground state's bands lie at or near their edges, and where its own levels pointed to a narrower gap. So a place that symmetry doesn't fix is usually taken from those bands, and is only rough.", "The change that spin–orbit coupling makes to the gap is from HSE06 made self-consistent with it.", "Coordinates of k are in the reciprocal axes of the conventional cell."], "caution": "Some of these results are doubtful; see the notes after them.", "values": {"band_gap_eV": 0.09, "gap_type": "indirect", "valence_top_at": "near k = (0.29, 0, 0)", "conduction_bottom_at": "near k = (0.48, 0, 0.05)", "least_direct_gap_eV": 0.2, "least_direct_gap_at": "near k = (0.43, 0, 0)", "band_gap_with_spin_orbit_eV": 0.09, "least_direct_gap_with_spin_orbit_eV": 0.21}, "structure": {"cell": {"a": 7.224, "c": 10.666}, "sites": [["Rb", "4d", 0, 0.5, 0.25], ["Cu", "2a", 0, 0, 0], ["Cu", "2b", 0, 0, 0.5], ["Br", "4e", 0, 0, 0.2201], ["Br", "8h", 0.2654, 0.2654, 0]], "relaxed_in": "r²SCAN+rVV10", "starting_structure": "a calculated one from the Open Quantum Materials Database"}, "ground_state": {"method": "r²SCAN+rVV10", "program": "dft", "energy_above_hull_meV_per_atom": 0, "band_gap_eV": 0.0, "magnetic_order": "none"}, "notes_on_the_results": {"notes": ["At their nearest, the two edges' k-points lie 0.17 Å⁻¹ apart.", "In so narrow a gap the coupling may have inverted the bands, which this calculation doesn't check.", "The remaining notes are on the crystal's structure and ground state.", "The ground state's bands, in r²SCAN+rVV10, touch or overlap only slightly, and that functional can close a real gap."]}, "run_times": {"this_property": ["HSE06 single point with band energies, 6 runs (10 atoms): from 10 s (3×3×3 k-mesh, bands at 4 k-points) to 26 s (75 k-points, bands at 11 k-points) on 16 vCPUs, summing to 1.9 min.", "HSE06 single point, 2 runs (10 atoms): 14 s (3×3×3 k-mesh) and 24 s (75 k-points) on 16 vCPUs (Intel Xeon).", "r²SCAN+SOC single point with band energies (10 atoms, 5×5×5 k-mesh, with a search for the band edges over many further k-points): 20 s on 16 vCPUs (Intel Xeon).", "HSE06+SOC single point with band energies, 3 runs (10 atoms, 75 k-points): from 2.2 min (bands at 5 k-points) to 4.2 min (bands at 11 k-points) on 32 vCPUs, summing to 9.1 min.", "r²SCAN single point, 2 runs (10 atoms): 8 s (75 k-points) and 8 s (7×7×7 k-mesh) on 4 vCPUs.", "r²SCAN single point with band energies, 2 runs (10 atoms, 200 k-points): 8 s (bands at 94 k-points) and 11 s (bands at 251 k-points) on 16 vCPUs (AMD EPYC).", "r²SCAN single point with band energies (10 atoms, 200 k-points, bands at 18 k-points): 29 s on 4 vCPUs (Intel Xeon).", "Together these used 5.7 vCPU-hours."]}}